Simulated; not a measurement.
{"formula": "La2MgIr4Sn3", "space_group": "P-4m2", "property": "Mössbauer parameters", "of": {"nucleus": "193Ir"}, "method": {"name": "r²SCAN", "program": "dft", "known_error": "These runs use's own PAW data, which differ from the ground state's."}, "notes": ["Spin–orbit coupling is left out, which can move the gradients at and beside Ir and Sn. In our tests it moved some heavy elements' by next to nothing, and Bi's in Bi₂Se₃ by over half."], "structure": {"cell": {"a": 4.376, "c": 11.255}, "sites": [["La", "2g", 0, 0.5, 0.2507], ["Mg", "1a", 0, 0, 0], ["Ir", "1c", 0.5, 0.5, 0.5], ["Ir", "1d", 0, 0, 0.5], ["Ir", "2g", 0, 0.5, 0.8611], ["Sn", "1b", 0.5, 0.5, 0], ["Sn", "2g", 0, 0.5, 0.6284]], "relaxed_in": "r²SCAN", "starting_structure": "a calculated one from the Alexandria database"}, "values": {"sites": {"Ir1": {"isomer_shift_mm_per_s": -0.76, "quadrupole_splitting_mm_per_s": 0.96, "Vzz_1e21_V_per_m2": 6.23, "asymmetry": 0, "Vzz_axis": "along c"}, "Ir2": {"isomer_shift_mm_per_s": -0.78, "quadrupole_splitting_mm_per_s": 0.65, "Vzz_1e21_V_per_m2": 4.24, "asymmetry": 0, "Vzz_axis": "along c"}, "Ir3": {"isomer_shift_mm_per_s": 0.74, "quadrupole_splitting_mm_per_s": 3.59, "Vzz_1e21_V_per_m2": 22.8, "asymmetry": 0.38, "Vzz_axis": "at right angles to c"}}, "mean_isomer_shift_mm_per_s": -0.01}, "ground_state": {"method": "r²SCAN", "program": "dft", "energy_above_hull_meV_per_atom": 37, "magnetic_order": "none"}, "notes_on_the_results": {"notes": ["The parameters are for atoms at rest. Velocities are for the γ ray of 73 keV. The splitting has the sign of eQVzz, for the ground level's tabulated quadrupole moment Q of +751 mb (Stone, IAEA, INDC(NDS)-0833, 2021). A site's number counts its element's sites in the structure's order.", "By Löwdin's projections in the DFT code, Ir1's d orbitals hold 8.17 electrons, and dxy + dx²−y² − (dxz + dyz)/2 − dz² is −0.14, with z along the axis of Vzz; Ir2's d orbitals hold 8.17 electrons, and dxy + dx²−y² − (dxz + dyz)/2 − dz² is −0.13, with z along the axis of Vzz; Ir3's d orbitals hold 8.39 electrons, and dxy + dx²−y² − (dxz + dyz)/2 − dz² is −0.14, with z along the axis of Vzz. These counts move charge from anions to cations, so they compare only between sites with like neighbours, and to about 0.03 electron. A positive imbalance makes Vzz more positive, but uneven p orbitals, which aren't counted, often outweigh it.", "The isomer shift is against Ir metal, from the density at the nucleus by a straight line that is fitted to the measured shifts of 7 sites. So few sites make the known error itself unsure, and five of them are complex ions, which we calculated in salts of our own choice."]}, "run_times": {"this_property": ["r²SCAN single point with electric field gradients (10 atoms, 1,690 k-points): 3.6 min on 4 vCPUs (Intel Xeon).", "r²SCAN single point with electric field gradients on a coarser k-mesh as a check (10 atoms, 864 k-points): 1.8 min on 4 vCPUs (Intel Xeon).", "r²SCAN single point (10 atoms, 384 k-points): 36 s on 4 vCPUs (AMD EPYC).", "Together these used 24 vCPU-minutes."]}}